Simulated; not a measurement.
{"formula": "YCuAs2", "space_group": "P4/nmm", "property": "electron–phonon coupling and superconductivity", "method": {"name": "An attempt at harmonic phonons and their coupling to the electrons by linear response in r²SCAN, without spin–orbit coupling, and then at the isotropic Eliashberg equations, with an assumed μ* of 0.13, the conventional value (arXiv:cond-mat/9604124), which we take at the phonons' root mean square energy", "program": "dft", "known_error": "In our tests, several metals that have been made had an imaginary phonon in PBEsol, and of the 48 that didn't, three had one in r²SCAN."}, "notes": ["The DFT code relaxed the crystal again in r²SCAN, where its volume is the same. Linear response gave its harmonic phonons and their coupling to the electrons, on a mesh that stands for a supercell 12 Å wide. The electrons' smearing of 0.4 eV, with which the phonons were calculated, can hide a weak charge-density wave. For the sums over the Fermi surface, the phonons and their coupling were interpolated onto a much denser mesh."], "caution": "Some of these results are doubtful; see the notes after them.", "values": {"electron_phonon_coupling_lambda": null, "superconducting_temperature_K": null}, "structure": {"origin_choice": 2, "cell": {"a": 3.884, "c": 9.925}, "sites": [["Y", "2c", 0.25, 0.25, 0.2643], ["Cu", "2a", 0.75, 0.25, 0], ["As", "2b", 0.75, 0.25, 0.5], ["As", "2c", 0.25, 0.25, 0.8429]], "relaxed_in": "r²SCAN", "starting_structure": "a measured one from the Crystallography Open Database"}, "ground_state": {"method": "r²SCAN", "program": "dft", "energy_above_hull_meV_per_atom": 0, "magnetic_order": "none"}, "notes_on_the_results": {"notes": ["No value is given. In r²SCAN it has an imaginary harmonic phonon, of 4.7i meV at Γ, with 128 k-points. An earlier run, on another mesh of 486 k-points, found the phonons at that same wavevector real. So that mode depends on the meshes, and these runs don't settle whether the crystal is stable. Over the two modes of that frequency, As has 94% of the atoms' mean square displacement. That displacement is 100% in the plane of a and b. Of the mean square motion between As and its nearest neighbours (As and Cu), 50% is along the bonds and the rest across them. The run stops at the first phonon past about 2.5i meV, so any that it hadn't reached may be more strongly imaginary. There were 2 runs, in which the phonons' mesh, the k-points and the Fermi surface's mesh stood for supercells of the following widths. At 12, 35 and 93 Å, some phonons came out imaginary between the calculated wavevectors, and λ was 0.51. At 15, 30 and 118 Å, a calculated phonon was imaginary, at 4.7i meV. The last run that gave numbers is the one at 12, 35 and 93 Å.", "The run's numbers follow all the same. They may be far off.", "Coupling: λ = 0.51, with 0.18 states per eV per atom at r²SCAN's Fermi level. The density of states is averaged over much less than 0.1 eV, and a mean over that range differs from it. The phonons that couple have a logarithmic mean of 11.5 meV and a root mean square of 14.3 meV, so λ⟨ω²⟩ = 105 meV². That product goes inversely as the mass of the atoms that move, so it weighs light atoms most, and compares the strength of scattering only between crystals of like masses. The highest phonon is 27.2 meV.", "Phonons under 12.2 meV give half of λ. By wavevector, the 19% of the zone that couples most strongly gives half. The three lowest of the 24 branches give 29%. By the atoms that move, Y gives 0.12, Cu gives 0.09 and As gives 0.30.", "Transition: the isotropic Eliashberg equations give 0.93 K with an assumed repulsion of μ* = 0.13 at the phonons' root mean square energy, 1.6 K with 0.10 and 0.49 K with 0.16. McMillan's formula gives 1.1 K, and Allen and Dynes's 1.1 K.", "The anisotropic equations, which let the gap vary over the Fermi surface as it can in a clean crystal, and follow the density of states away from the Fermi level, give 6.3 K. At a quarter of that temperature, the middle 90% of the states at the Fermi level have gaps of 0.04 to 1.16 meV, a spread of 197% of their mean. They fall into two groups, with about 45% of the states near 0.09 and the rest near 1.00 meV.", "The coupling makes the electrons 1 + λ = 1.51 times as heavy, and with that their heat capacity over the temperature is γ = 2.53 mJ/(mol K²) per formula unit. The bands alone give a plasma energy of E = 5.3 eV and a Fermi speed of v = 1.07 × 10⁶ m/s, in the mean over directions. Without defects, the London penetration depth is then ħc√(1 + λ)/E = 45 nm. Mitrović's fit gives a superconducting gap of Δ = 0.142 meV for the isotropic transition, and so a coherence length of ħv/(πΔ(1 + λ)) = 1040 nm.", "With an eighth of the points on the mesh for the Fermi surface, λ comes out 11% lower, and the transition 0.4 K lower. The density of states on the mesh for the Fermi surface is 3% above the converged one, so λ is probably about as much too high. The figure that is given for the states at the Fermi level is the converged one, and not the mesh's. These numbers are from the run at 12, 35 and 93 Å. At q = (0.5, 0, 0), q = (0.5, 0, 0.5), q = (0.5, 0.5, 0) and q = (0.5, 0.5, 0.5) in the reciprocal axes of the cell that is given, where a distortion would double the primitive cell, the phonons are merely interpolated, so an instability there could be missed. The usual correction of the interpolated phonons, from the Fermi surface's mesh, couldn't be had, so they are interpolated plainly, which can put λ a fifth or more off."]}, "run_times": {"this_property": ["r²SCAN single point, 2 runs (8 atoms): 10 s (72 k-points) and 20 s (588 k-points) on 4 vCPUs (AMD EPYC).", "r²SCAN relaxation (8 atoms, 256 k-points, 2 steps): 14 s on 4 vCPUs (AMD EPYC).", "r²SCAN DFPT electron–phonon coupling with its ground state, Boltzmann resistivity and Eliashberg equations (8 atoms, 486 k-points, 18-point q-mesh, 9,216-point fine k- and q-mesh): 76 min on 60 vCPUs (Intel Xeon).", "r²SCAN DFPT electron–phonon coupling with its ground state, Boltzmann resistivity and Eliashberg equations, stopped early after an imaginary phonon (8 atoms, 128 k-points, 16-point q-mesh): 2.0 min on 60 vCPUs (Intel Xeon).", "Together these used 78 vCPU-hours."]}}